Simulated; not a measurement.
{"formula": "Co2B2O5", "space_group": "P-1", "property": "phonon spectrum", "method": {"name": "harmonic phonons by finite displacements in r²SCAN+U", "program": "The DFT code for the forces and phonopy 4.13 for the interpolation, with our own scripts for the force constants and sums", "known_error": "In our tests of r²SCAN on magnetic insulators, mostly with a U, the highest optical frequency at Γ, without any longitudinal shift, was typically 1% from the measured one and at worst 35% (17 crystals), and the entropy, which lacks the spins' part, up to 22% too low (4)."}, "notes": ["The force constants are from frozen waves at 12 distinct wavevectors, on a superlattice that is at least 12 Å across.", "The LO–TO splitting is from Born charges and ε∞ found by perturbation theory with PBEsol+U, on the crystal as relaxed in PBEsol+U, with a U of 3.32 eV on Co, so the longitudinal modes and the highest frequency are less sure than the rest.", "The optical frequencies at Γ are without the shift of the longitudinal modes.", "The sums over the modes are given whether or not the crystal survives to each temperature, and leave out anharmonicity, thermal expansion and the spins' part.", "An instability between the calculated wavevectors could be missed, as could a weak one to a uniform strain.", "The Debye temperature is that of a Debye spectrum with the same mean frequency, and can lie far from the usual one, which rests on the sound waves.", "The dispersion's lines are in the reciprocal axes of the conventional cell, and run from Γ up to the wave that doubles the primitive cell. A point with * is interpolated, which is least sure for the lowest branches, and can make a real mode imaginary. At ζ = 0 the longitudinal modes have their shift for that direction.", "Wavevectors q are in the reciprocal axes of the conventional cell.", "The remaining notes are on the crystal's structure and ground state.", "In our tests on oxides, the gap in r²SCAN with a U missed measured ones by 0.5 eV on average, and was about as often too wide as too narrow.", "r²SCAN+U can choose the wrong magnetic order, or give one to a crystal that really has none."], "values": {"has_imaginary_modes": false, "highest_frequency_cm-1": 1550, "optical_frequencies_at_gamma_cm-1": [93, 105, 108, 129, 144, 158, 167, 173, 180, 190, 204, 228, 228, 250, 255, 266, 275, 290, 293, 300, 313, 319, 324, 349, 357, 362, 375, 455, 461, 524, 529, 591, 609, 659, 671, 691, 694, 699, 700, 821, 832, 1016, 1018, 1150, 1169, 1262, 1275, 1368, 1380, 1432, 1460], "highest_longitudinal_frequency_at_gamma_cm-1": 1526, "frequencies_at_zone_boundary_cm-1": {"q = (0, 0, 1/2)": [46, 62, 71, 81, 113, 133, 139, 140, 147, 158, 163, 168, 187, 197, 212, 234, 253, 256, 267, 268, 294, 303, 311, 320, 334, 349, 351, 363, 373, 374, 456, 461, 524, 532, 603, 604, 669, 670, 691, 694, 698, 700, 824, 830, 1017, 1020, 1172, 1173, 1272, 1274, 1386, 1403, 1452, 1519], "q = (0, 1/2, 0)": [59, 74, 104, 113, 136, 136, 140, 142, 150, 163, 170, 179, 203, 205, 233, 235, 245, 256, 270, 275, 278, 290, 300, 321, 322, 332, 345, 348, 360, 361, 469, 477, 524, 528, 602, 608, 661, 666, 693, 693, 697, 699, 823, 824, 1026, 1030, 1186, 1186, 1263, 1273, 1349, 1401, 1464, 1534], "q = (0, 1/2, 1/2)": [69, 76, 86, 97, 107, 127, 137, 142, 160, 168, 179, 190, 198, 205, 240, 241, 249, 252, 274, 284, 292, 297, 299, 302, 318, 324, 336, 344, 366, 366, 462, 483, 512, 542, 598, 610, 659, 669, 691, 695, 698, 699, 823, 828, 1026, 1030, 1160, 1211, 1274, 1279, 1366, 1388, 1415, 1550], "q = (1/2, 0, 0)": [121, 127, 138, 142, 144, 150, 161, 165, 173, 182, 198, 204, 214, 222, 242, 251, 260, 264, 287, 294, 300, 302, 325, 326, 351, 353, 367, 386, 404, 407, 464, 483, 520, 524, 598, 606, 671, 681, 708, 713, 757, 759, 820, 826, 1019, 1027, 1146, 1159, 1229, 1238, 1330, 1344, 1368, 1372], "q = (1/2, 1/2, 1/2)": [122, 122, 147, 149, 159, 161, 168, 170, 181, 186, 191, 206, 207, 213, 224, 232, 244, 260, 276, 282, 293, 306, 336, 339, 347, 355, 359, 387, 413, 421, 458, 480, 528, 537, 601, 604, 670, 675, 707, 712, 755, 757, 823, 829, 1016, 1023, 1145, 1156, 1233, 1243, 1332, 1340, 1372, 1377], "q = (1/2, 1/2, 0)": [122, 127, 146, 146, 158, 166, 168, 168, 178, 182, 200, 206, 211, 222, 229, 232, 243, 262, 271, 275, 290, 307, 333, 341, 350, 354, 372, 375, 404, 415, 472, 474, 528, 535, 602, 605, 671, 674, 709, 710, 756, 757, 823, 829, 1016, 1024, 1150, 1151, 1236, 1239, 1340, 1341, 1371, 1372], "q = (1/2, 0, 1/2)": [126, 128, 143, 146, 152, 158, 159, 162, 167, 175, 197, 203, 223, 224, 238, 247, 256, 270, 286, 292, 294, 297, 325, 333, 349, 357, 360, 394, 404, 407, 464, 479, 521, 522, 602, 604, 671, 680, 707, 714, 757, 759, 821, 824, 1019, 1027, 1151, 1152, 1233, 1234, 1339, 1344, 1364, 1369]}, "dispersion_cm-1": {"(ζ, 0, 0)": {"ζ = 0": [0, 0, 0, 93, 106, 108, 129, 144, 158, 171, 179, 187, 190, 204, 228, 228, 251, 255, 266, 275, 290, 293, 302, 313, 324, 340, 357, 362, 367, 386, 456, 461, 524, 529, 599, 609, 671, 679, 691, 694, 699, 726, 823, 832, 1017, 1019, 1169, 1176, 1262, 1275, 1368, 1380, 1432, 1461], "ζ = 1/4": [78, 90, 115, 137, 139, 148, 152, 163, 174, 177, 181, 195, 202, 216, 220, 225, 257, 264, 275, 278, 292, 297, 313, 323, 338, 345, 362, 379, 392, 399, 461, 466, 520, 527, 601, 606, 676, 686, 694, 704, 734, 747, 820, 828, 1018, 1023, 1154, 1169, 1244, 1257, 1347, 1364, 1392, 1408], "ζ = 1/2": [121, 127, 138, 142, 144, 150, 161, 165, 173, 182, 198, 204, 214, 222, 242, 251, 260, 264, 287, 294, 300, 302, 325, 326, 351, 353, 367, 386, 404, 407, 464, 483, 520, 524, 598, 606, 671, 681, 708, 713, 757, 759, 820, 826, 1019, 1027, 1146, 1159, 1229, 1238, 1330, 1344, 1368, 1372]}, "(0, ζ, 0)": {"ζ = 0": [0, 0, 0, 93, 106, 108, 129, 144, 158, 167, 173, 190, 191, 204, 228, 228, 253, 255, 266, 275, 293, 293, 313, 319, 324, 334, 357, 359, 362, 394, 456, 461, 524, 529, 593, 609, 661, 671, 691, 694, 699, 700, 822, 832, 1017, 1018, 1166, 1169, 1275, 1288, 1368, 1432, 1446, 1513], "ζ = 1/4*": [35, 59, 91, 105, 108, 127, 133, 147, 149, 161, 173, 183, 193, 208, 228, 234, 248, 257, 264, 280, 281, 290, 307, 320, 326, 330, 349, 358, 361, 378, 465, 470, 522, 527, 597, 610, 661, 669, 691, 694, 698, 699, 822, 829, 1021, 1025, 1172, 1181, 1271, 1277, 1360, 1411, 1458, 1525], "ζ = 1/2": [59, 74, 104, 113, 136, 136, 140, 142, 150, 163, 170, 179, 203, 205, 233, 235, 245, 256, 270, 275, 278, 290, 300, 321, 322, 332, 345, 348, 360, 361, 469, 477, 524, 528, 602, 608, 661, 666, 693, 693, 697, 699, 823, 824, 1026, 1030, 1186, 1186, 1263, 1273, 1349, 1401, 1464, 1534]}, "(0, 0, ζ)": {"ζ = 0": [0, 0, 0, 93, 105, 108, 129, 144, 158, 168, 175, 180, 190, 204, 228, 228, 255, 257, 266, 275, 293, 300, 313, 318, 324, 345, 357, 362, 363, 378, 456, 461, 525, 529, 597, 609, 667, 671, 691, 694, 699, 700, 822, 832, 1017, 1019, 1169, 1174, 1270, 1275, 1368, 1432, 1440, 1509], "ζ = 1/4*": [27, 38, 72, 82, 103, 111, 134, 138, 157, 165, 174, 181, 193, 196, 215, 232, 254, 256, 266, 271, 294, 301, 312, 321, 328, 347, 354, 363, 367, 377, 456, 461, 524, 531, 599, 608, 668, 671, 691, 694, 699, 700, 822, 831, 1017, 1020, 1170, 1174, 1271, 1274, 1375, 1417, 1448, 1514], "ζ = 1/2": [46, 62, 71, 81, 113, 133, 139, 140, 147, 158, 163, 168, 187, 197, 212, 234, 253, 256, 267, 268, 294, 303, 311, 320, 334, 349, 351, 363, 373, 374, 456, 461, 524, 532, 603, 604, 669, 670, 691, 694, 698, 700, 824, 830, 1017, 1020, 1172, 1173, 1272, 1274, 1386, 1403, 1452, 1519]}}, "density_of_states": {"bin_width_cm-1": 100, "percent_of_modes": [2, 20, 18, 14, 5, 5, 9, 5, 4, 0, 4, 3, 4, 5, 2, 0]}, "mean_frequency_cm-1": 530, "mean_frequency_by_element_cm-1": {"Co": 202, "B": 896, "O": 514}, "debye_temperature_of_the_mean_frequency_K": 1016, "widest_gap_cm-1": 182, "branch_groups": [{"branches": 30, "range_cm-1": [0, 422], "kinetic_energy_percent": {"O": 54, "Co": 39}}, {"branches": 2, "range_cm-1": [454, 484], "kinetic_energy_percent": {"O": 85, "B": 11}}, {"branches": 2, "range_cm-1": [512, 542], "kinetic_energy_percent": {"O": 80, "B": 17}}, {"branches": 2, "range_cm-1": [591, 615], "kinetic_energy_percent": {"O": 80, "B": 19}}, {"branches": 6, "range_cm-1": [659, 759], "kinetic_energy_percent": {"B": 53, "O": 46}}, {"branches": 2, "range_cm-1": [818, 833], "kinetic_energy_percent": {"O": 81, "B": 19}}, {"branches": 2, "range_cm-1": [1015, 1031], "kinetic_energy_percent": {"O": 94}}, {"branches": 4, "range_cm-1": [1144, 1294], "kinetic_energy_percent": {"B": 62, "O": 38}}, {"branches": 4, "range_cm-1": [1330, 1550], "kinetic_energy_percent": {"B": 73, "O": 27}}], "zero_point_energy_meV_per_atom": 98.5, "vibrational_free_energy_meV_per_atom": {"50 K": 98, "100 K": 97, "200 K": 91, "298 K": 78, "600 K": 8, "1000 K": -135}, "vibrational_entropy_J_per_K_mol_atoms": {"50 K": 0.7, "100 K": 3.4, "200 K": 9.8, "298 K": 15.4, "600 K": 28.4, "1000 K": 39.8}, "isochoric_heat_capacity_J_per_K_mol_atoms": {"50 K": 1.9, "100 K": 6.3, "200 K": 12.3, "298 K": 15.8, "600 K": 21.1, "1000 K": 23.3}, "isochoric_specific_heat_at_298_K_J_per_g_K": 0.649, "mean_on_site_force_constant_N_per_m": {"Co": 173, "B": 620, "O": 357}, "rms_displacement_along_one_axis_at_298_K_Å": {"Co": 0.076, "B": 0.075, "O": 0.087}, "rms_displacement_along_one_axis_at_0_K_Å": {"Co": 0.041, "B": 0.052, "O": 0.057}, "rms_displacement_by_axis_at_298_K_Å": {"Co": {"a": 0.077, "b": 0.075, "c": 0.075}, "B": {"a": 0.081, "b": 0.071, "c": 0.073}, "O": {"a": 0.099, "b": 0.081, "c": 0.081}}}, "structure": {"cell": {"a": 3.173, "b": 6.168, "c": 9.256, "alpha": 104.41, "beta": 90.57, "gamma": 92.02}, "sites": [["Co", "2i", 0.2284, 0.2175, 0.3593], ["Co", "2i", 0.2633, 0.6278, 0.8996], ["B", "2i", 0.1652, 0.1176, 0.8296], ["B", "2i", 0.1994, 0.6823, 0.354], ["O", "2i", 0.0617, 0.8618, 0.2992], ["O", "2i", 0.2416, 0.4783, 0.2558], ["O", "2i", 0.238, 0.3011, 0.945], ["O", "2i", 0.271, 0.7209, 0.5017], ["O", "2i", 0.2834, 0.9057, 0.8173]], "relaxed_in": "r²SCAN+U (U = 2.3 eV on Co)", "starting_structure": "a measured one from the Crystallography Open Database"}, "ground_state": {"method": "r²SCAN+U", "program": "dft", "energy_above_hull_meV_per_atom": 24, "magnetic_order": "antiferromagnetic"}, "notes_on_the_results": {"notes": ["The zone's boundary is listed only where a wave doubles the cell. The softest mode there has 57% of its kinetic energy on Co and 36% on O.", "The forces are those of its calculated antiferromagnetic order at 0 K."]}, "run_times": {"this_property": ["r²SCAN+U single point, 49 runs (spin-polarised): from 30 s (36 atoms, 64 k-points) to 14 min (144 atoms, 16 k-points) on 16 vCPUs (AMD EPYC), summing to 1.9 h.", "r²SCAN+U single point, 303 runs (spin-polarised): from 28 s (36 atoms, 64 k-points) to 7.2 min (144 atoms, 16 k-points) on 16 vCPUs, summing to 9.6 h.", "PBEsol+U single point, 3 runs (36 atoms, spin-polarised): from 9 s (32 k-points) to 25 s (120 k-points) on 16 vCPUs (AMD EPYC), summing to 47 s.", "PBEsol+U search for the lowest filling of the orbitals (36 atoms, 12 k-points, spin-polarised, light settings): 3.3 min on 4 vCPUs (AMD EPYC).", "PBEsol+U relaxation (36 atoms, 32 k-points, spin-polarised, 6 steps): 21 s on 16 vCPUs (AMD EPYC).", "PBEsol+U single point with band energies, 2 runs (36 atoms, 120 k-points, spin-polarised): 41 s (bands at 44 k-points) and 59 s (bands at 130 k-points) on 16 vCPUs (AMD EPYC).", "PBEsol+U DFPT permittivity and Born charges with their ground state (36 atoms, 60 k-points, further k-points of its own for the field's response, spin-polarised): 6.3 min on 16 vCPUs (AMD EPYC).", "phonopy, phonon spectrum and thermal properties from given force constants (18 atoms): 12 s on 4 vCPUs (AMD EPYC).", "phonopy, phonon density of states from given force constants (18 atoms): 5 s on 4 vCPUs (AMD EPYC).", "phonopy, phonon dispersion from given force constants (18 atoms): 2 s on 4 vCPUs (AMD EPYC).", "Together these used 185 vCPU-hours."]}}